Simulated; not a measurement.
{"step": "SiH2* → SiH* + H*", "face": "Ir(111)", "about": "Part of a network of reactions for the thermal atomic layer deposition of Ir on itself. The slab was cut from the crystal at rev-vdW-DF2's lattice (a = 3.859 Å), and is 11.1 Å thick, with its lowest 67% of atoms held. In rev-vdW-DF2's tests of this slab with Cl, CO and an adatom, a finer k-mesh than the energies' moved an energy of adsorption by up to 0.02 eV (1.0%), a wider cell (where the site was the same) by 0.05 eV (2.3%), and more held layers by 0.06 eV (2.9%), where the percentages are of those energies' mean size.", "method": "Plane-wave PAW DFT in our DFT code. rev-vdW-DF2 made the structures and vibrations, from starts that learned potentials proposed, and r²SCAN+rVV10, optB88-vdW and RPBE are single points on those structures. optB88-vdW is close kin to rev-vdW-DF2, so their agreement shows little, and RPBE has no dispersion, so it binds large fragments too weakly. A star marks what is adsorbed. Each fragment is alone in its cell on a clean face, where a film that grows is crowded and rough. Energies are electronic, with no zero-point energy unless they say so. The slab is Ir96, with its lowest 64 atoms held, in a cell of 1.03 nm² by 27.5 Å, with a dipole correction. Its k-mesh is 2×2 shifted for structures and 3×3 shifted for energies, which are extrapolated from a Gaussian smearing of 0.2 eV. Each energy had a search for lower electronic states. rev-vdW-DF2's also tested for a magnet, and the other methods have spin only where it found one. Wavenumbers are with the slab held still, so by the reduced mass the stretch of a bond to one of its atoms is too low, by up to about half where that atom is much the lighter. Reactants and products are each at their lowest found, and apart, from runs that aren't among those timed here. Atoms count as bonded within 1.22 times the sum of their covalent radii plus 0.1 Å, and hollows of different stacking aren't told apart.", "search": "The learned potential PET-MAD began 36 scans and 80 guesses with the bonds half made, and refined the lowest. DFT tried 1 of the lowest paths, and a lower one may exist. Moves between sites and conformers are taken to be faster than the step. One calculator jumped between all these structures, which is the likely cause of any warning on its trajectory's energy.", "known_errors": ["Against 15 barriers of small molecules on Ru, Rh, Ir and NiAl, derived from measurements (three are those of functionals that match molecular beams, one of them RPBE), the mean absolute error was 0.41 eV (46% of the mean size) in rev-vdW-DF2, 0.50 (55%) in r²SCAN+rVV10, 0.35 (39%) in optB88-vdW and 0.16 (18%) in RPBE. On average rev-vdW-DF2 put the 7 from the gas 0.56 eV (77%) too low, the 5 splittings on the surface 0.29 eV (31%) too low and the 3 recombinations 0.28 eV (22%) too high. In rev-vdW-DF2, 29 differences between them of over 0.2 eV (0.87 on average) were 58% off, and 86% had the right sign. So rev-vdW-DF2 missed our pass mark (0.2 eV and 25%, with differences under 50% off and 85% right in sign). RPBE met it. Trends between faces are barely tested. No measured case had a halogen, a precursor or a large ligand, or was on Mo or a silicide.", "A random 162 steps were searched again on PET-MAD alone, about three times as hard and from another seed. In rev-vdW-DF2 its top was over 0.1 eV lower (about 14% of a typical barrier) in 24, and that much higher in 11. Only 10 of the lower ones were converged saddles that lead to the products, and those were at most 0.5 eV lower.", "As a test of the program alone, VASP made r²SCAN+rVV10 single points on the same structures for 1099 steps of smaller fragments without spin. Its barriers differed from our DFT code's by a mean 0.004 eV (0.6% of their mean size), and by at most 0.03."], "outcome": "In DFT a rough band between a minimum of the reactants and one of the products showed no saddle above both, so the top is the highest minimum on it.", "top_above_the_reactants_eV": {"rev-vdW-DF2": 0.0, "r²SCAN+rVV10": 0.0, "optB88-vdW": 0.0, "RPBE": 0.0, "range": "0.00 eV, of values near zero (0.00 eV without RPBE)"}, "reaction_energy_eV": {"rev-vdW-DF2": -0.92, "r²SCAN+rVV10": -1.06, "optB88-vdW": -0.84, "RPBE": -0.83, "range": "0.23 eV, 25% of their mean size (0.22 eV without RPBE)", "signs": "agree"}, "rates": {"about": "By transition-state theory, at kT/h over the highest in free energy of the top and the two sides, with no tunnelling, diffusion or count of equivalent paths. Where two fragments meet, a constant is per site, and is to be multiplied by both coverages. The adsorbate's atoms vibrate harmonically on a rigid slab, with imaginary modes and those under 50 cm⁻¹ raised to that, which understates the entropy of what is loosely bound.", "°C": [200, 300, 400], "forward": "In every method its free energy only falls, so it's at the theory's ceiling of kT/h, about 1e13 per s.", "backward": {"rev-vdW-DF2_zero_point_change_to_the_top_eV": 0.01, "rev-vdW-DF2_prefactor_over_the_top_at_300_°C_per_s": "3.8e+13", "log10_rate_constant_per_s": {"rev-vdW-DF2": [3.6, 5.4, 6.7], "r²SCAN+rVV10": [2.0, 4.1, 5.6], "optB88-vdW": [4.4, 6.0, 7.2], "RPBE": [4.5, 6.1, 7.3], "range": [2.5, 2.0, 1.7], "range_without_RPBE": [2.4, 1.9, 1.6]}}}, "in_rev-vdW-DF2": {"apart": {"SiH2*": "Si to 2 Ir", "H*": "H to 1 Ir", "SiH*": "Si to 3 Ir"}, "along_the_path": {"before": {"eV_against_the_top_on_the_structures_mesh": 0.0, "parting_Si1–H3_Å": 1.51, "bonded": "Si to 3 Ir"}, "top": {"eV_against_the_top_on_the_structures_mesh": 0.0, "parting_Si1–H3_Å": 1.51, "bonded": "Si to 3 Ir"}, "after": {"eV_against_the_top_on_the_structures_mesh": -0.9, "parting_Si1–H3_Å": 2.3, "bonded": "Si to 3 Ir; H to 1 Ir"}}, "at_the_top": {"bonds_to_the_slab_Å": {"Si1–Ir(s)": [2.37, 2.38, 2.98]}, "own_bonds_Å": {"Si1–H2": 1.5, "Si1–H3": 1.51}, "bader_charge_e": 0.83, "bader_charges_e": {"Si1": 2.08, "H2": -0.62, "H3": -0.63}, "work_function_eV": {"clean": 5.75, "with_it": 5.58}, "d_band_centre_of_the_bonded_atoms_when_clean_eV": -2.13, "largest_move_of_a_slab_atom_Å": 0.1, "wavenumbers_cm-1": "22 212 346 387 398 573 907 2057 2098", "structure_Å": "Si1 0.00 0.00 1.99; H2 0.96 0.56 3.00; H3 -1.12 -0.65 2.76; Ir(s) -1.93 -1.11 0.01; Ir(s) 0.86 -1.13 0.08; Ir(s) -0.55 1.31 0.08"}}, "run_times": ["a search for a fragment's poses with the learned potential PET-MAD (99 atoms): 157 s on 16 vCPUs (AMD EPYC).", "a search for a step's saddles with the learned potential PET-MAD (99 atoms): 2,039 s on 16 vCPUs (AMD EPYC).", "rev-vdW-DF2 search for a saddle and its ends in our DFT code, with the learned potential PET-MAD choosing the steps (99 atoms): 811 s on 16 vCPUs (AMD EPYC).", "rev-vdW-DF2 relaxation of a slab in our DFT code (96 atoms): 58 s on 16 vCPUs (AMD EPYC).", "rev-vdW-DF2 single point on a slab in our DFT code, with a search for lower electronic states, 3 runs (96 to 99 atoms): 30 to 730 s each on 16 vCPUs (AMD EPYC).", "r²SCAN+rVV10 single point on a slab in our DFT code, with a search for lower electronic states, 2 runs (96 to 99 atoms): 206 to 213 s each on 16 vCPUs (AMD EPYC).", "optB88-vdW single point on a slab in our DFT code, with a search for lower electronic states, 2 runs (96 to 99 atoms): 52 to 63 s each on 16 vCPUs (AMD EPYC).", "RPBE single point on a slab in our DFT code, with a search for lower electronic states, 2 runs (96 to 99 atoms): 39 to 53 s each on 16 vCPUs (AMD EPYC).", "rev-vdW-DF2 force constants of an adsorbate by finite differences in our DFT code (99 atoms): 311 s on 16 vCPUs (AMD EPYC)."]}